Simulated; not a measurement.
{"formula": "La3Ni4P4O2", "space_group": "I4/mmm", "property": "plasma frequency and Fermi velocity", "method": {"name": "r²SCAN", "program": "The DFT code and BoltzTraP2 26.3.1", "known_error": "In our tests on 28 metals, its plasma frequencies missed the measured ones by 13% in the median and were mostly too high, most of all in the magnets Fe and FeSn, at 1.7 and 2.6 times the measured."}, "notes": ["BoltzTraP2 interpolated the bands from 273 irreducible k-points. The sums over the Fermi surface are at 300 K, without spin–orbit coupling. The plasma frequency is Drude's, unscreened. All electrons are taken to have one mean free path λ, which isn't calculated. Correlations that make electrons heavier are left out."], "structure": {"cell": {"a": 3.963, "c": 27.062}, "sites": [["La", "2a", 0, 0, 0], ["La", "4e", 0, 0, 0.297], ["Ni", "8g", 0, 0.5, 0.0951], ["P", "4e", 0, 0, 0.1338], ["P", "4e", 0, 0, 0.4451], ["O", "4d", 0, 0.5, 0.25]], "relaxed_in": "r²SCAN", "starting_structure": "a calculated one from the Open Quantum Materials Database"}, "values": {"plasma_frequency_eV": 3.69, "rms_fermi_velocity_1e5_m_per_s": 4.85, "resistivity_times_mean_free_path_1e-16_ohm_m2": 18.1, "lowest_plasma_frequency_eV": 0.32, "highest_plasma_frequency_eV": 4.52, "resistivity_times_mean_free_path_along_best_axis_1e-16_ohm_m2": 12.1, "resistivity_times_mean_free_path_along_worst_axis_1e-16_ohm_m2": null}, "ground_state": {"method": "r²SCAN", "program": "dft", "energy_above_hull_meV_per_atom": 11, "magnetic_order": "none"}, "notes_on_the_results": {"notes": ["The plasma frequency is 4.52 eV in the ab plane and 0.32 along c, with a root mean square of 3.69. On their own k-mesh, these sums have 0.36 states per eV and atom at the Fermi level.", "The resistivity times λ is 12.1 × 10⁻¹⁶ Ω m² in the ab plane and 1800 along c, with a harmonic mean of 18.1. A product of over 999 isn't given as a value, since it is only rough, and the k-mesh's noise can make it far too low."]}, "run_times": {"this_property": ["r²SCAN single point with band energies (13 atoms, 200 k-points, bands at 51 k-points): 19 s on 4 vCPUs (AMD EPYC).", "r²SCAN single point with band energies, 4 runs (13 atoms, 200 k-points): from 12 s (bands at 119 k-points) to 27 s (bands at 320 k-points) on 16 vCPUs (AMD EPYC), summing to 81 s.", "BoltzTraP2, band interpolation and Boltzmann transport, 3 runs (13 atoms, 8 bands): from 4 s (273 irreducible k-points) to 5 s (119 irreducible k-points) on 4 vCPUs (AMD EPYC), summing to 14 s.", "Together these used 24 vCPU-minutes."]}}